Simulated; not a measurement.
{"subject": "Diffusion of one Ru adatom on Ta(110) with Pt in a quarter of its top layer", "series": ["Adatoms on Ta(110) with Pt in a quarter of its top layer, in which the adatom changes", "Ru adatoms on Ta(110), with a solute in a quarter of its top layer, in which the solute changes"], "substrate": "The cell has Pt₄Ta₆₀ and one adatom, in 11.41 × 11.41 Å at 109°, and is 22.5 Å high. It was cut from the bcc crystal (a = 3.294 Å in r²SCAN+rVV10), with close-packed rows along x, and its lowest 32 atoms are held. The added element's arrangement is a chosen model, p(2×2), and wasn't compared with others, such as mixed, clustered or misfitted ones. The clean slab was relaxed in each semilocal method, also from one random shake, which found nothing lower by over 0.02 eV. No other reconstruction was tried, whatever the real face does.", "method": {"r²SCAN+rVV10": "Plane-wave PAW in the DFT code, with a cutoff of 570 eV (the middle of a smooth one), 3 × 3 k-points centred on Γ, Gaussian smearing of 0.15 eV extrapolated to zero, and a dipole correction. Spin is collinear, with a free moment. Each site and saddle is converged to 0.03 eV/Å on DFT's own forces, and each saddle's DFT curvature along its path is negative or nearly zero, unless a doubt says otherwise. Forces had an SCF tolerance of 1e-6 eV an atom, which is looser than the default. Each energy had the default, and the program's search for lower electronic states.", "PBEsol": "Converged in the same way at its own lattice constant (-0.4%), with a cutoff of 420 eV. Its points began at r²SCAN+rVV10's, and it had no search of its own for other sites or paths.", "RPBE": "Converged in the same way at its own lattice constant (+1.4%), with a cutoff of 420 eV. Its points began at r²SCAN+rVV10's, and it had no search of its own for other sites or paths.", "search": "The learned potential PET-MAD-S v1.6.0 and then PET-OMAD-S v1.0.0, corrected to this case's 25 r²SCAN+rVV10 points, proposed the structures. From 13 unlike places it found 2 sites and traced 5 paths between sites, and 5 exchanges with one surface atom, of which DFT followed the lowest if it came within about 0.6 eV of the hops. Every energy here is DFT's, but which sites a saddle joins, and the stability of each point in other directions, rest on that corrected potential.", "left_out": "The energies have no zero-point or thermal part, and no spin–orbit coupling. The cell is neutral, and the surface has no defects but those named."}, "known_errors": ["No measurement on a strained, capped, alloyed or partly covered metal was compared. Against 87 measured barriers on flat faces, mostly of metals, r²SCAN+rVV10's median error is 26% (0.08 eV), more often too high than too low, which misses our mark of 20%. Between cases that share an adatom or a substrate and differ by over 0.1 eV, it has the right order in 169 of 186 pairs, with a mean error of 47% of the mean difference. The measurements have errors too, and those of different laboratories sometimes differ severalfold. On the 67 that all three have, the median errors are 25% in r²SCAN+rVV10, 26% in PBEsol and 19% in RPBE.", "Against 26 measured adsorption energies of metal atoms, nearly all on metals, r²SCAN+rVV10's median error is 26% (0.53 eV; always guessing the measured median gives 15%), and it binds too strongly in 21. That misses our mark of 10%.", "A harder search from other starts, begun on another potential, was made for 24 random cases of this sort. It changed none of 31 barriers by over 0.03 eV, and 2 more had a value in only one of the searches. Rearranged structures are only met by chance, and it met one over 0.1 eV below the usual search's lowest in 1 of those cases. In one its lowest site was 1.6 eV (20%) higher.", "In 15 random cases on flat metals, two more layers with a finer k-mesh and more vacuum changed barriers by a mean of 0.01 eV (2% of their mean size) and at most 0.03 eV, and adsorption energies by a mean of 0.04 eV (1% or less of their mean size) and at most 0.14 eV. In 1 case the larger cell gave no barrier. In one more the two cells' lowest sites were unlike structures, 2.8 eV apart.", "In 11 random cases on flat metals, a wider cell changed barriers by a mean of 0.01 eV (3% of their mean size) and at most 0.07 eV, and adsorption energies by a mean of 0.04 eV (1% of their mean size) and at most 0.11 eV. In one more the two cells' lowest sites were unlike structures, 1.1 eV apart."], "meanings": "An adsorption energy is from the clean slab and the free atom, and is negative where the atom binds. A barrier for hopping is the highest saddle on the lowest route that was found from the adatom's lowest site to a copy of it, less that site's energy. A structure counts as rearranged, and not as a site, if an atom of the slab has left its place, or if the adatom lies over 2 Å below where it would touch the slab from above (by covalent radii). In an exchange the adatom takes a surface atom's place, and that atom becomes the adatom. Its barrier also counts from the lowest site.", "energies_eV": {"barrier for hopping, in the easiest direction": {"r²SCAN+rVV10": 1.121, "PBEsol": 1.071, "RPBE": 0.996}, "barrier for exchange with a surface atom": {"r²SCAN+rVV10": 0.872, "PBEsol": 0.897, "RPBE": 0.813}, "adsorption energy": {"r²SCAN+rVV10": -6.341, "PBEsol": -7.197, "RPBE": -5.803}}, "agreement_between_methods": ["The barrier for hopping spans 0.125 eV among these 3 methods, or 12% of their mean size.", "The adsorption energy spans 1.394 eV among these 3 methods, or 22% of their mean size.", "Of the easiest hop and exchange, exchange is lower in r²SCAN+rVV10, PBEsol and RPBE.", "They agree on the sign of each energy that more than one of them gives."], "rates_per_second": {"about": "At 25, 100, 250 and 400 °C, for crossing one copy of that saddle from the site that its barrier counts from, by transition-state theory with no tunnelling or recrossing. Every method takes r²SCAN+rVV10's prefactors, which treat the adatom alone, on a held slab, as a quantum harmonic oscillator. The prefactors haven't been checked against measurements, and an error of 0.1 eV in a barrier changes a rate 49-fold at 25 °C and 5.6-fold at 400 °C.", "hopping, in the easiest direction": {"prefactor": "2.4e12, 2.4e12, 2.4e12, 2.4e12 (from vibrations of 2.8, 4.5 and 5.5 THz at the site, and 4.5 and 6.5 THz across the saddle)", "r²SCAN+rVV10": "2.7e-7, 1.7e-3, 3.8e1, 9.6e3", "PBEsol": "1.9e-6, 8.1e-3, 1.1e2, 2.3e4", "RPBE": "3.4e-5, 8.3e-2, 6.0e2, 8.3e4", "fastest_over_slowest": "1.3e2, 49, 16, 8.6"}, "exchange with a surface atom": {"prefactor": "2.4e12, 2.4e12, 2.4e12, 2.4e12 (assumed to be that for hopping in the easiest direction, so these rates may be tenfold off or more)", "r²SCAN+rVV10": "4.3e-3, 3.9e0, 9.4e3, 7.0e5", "PBEsol": "1.6e-3, 1.8e0, 5.4e3, 4.6e5", "RPBE": "4.3e-2, 2.5e1, 3.5e4, 1.9e6", "fastest_over_slowest": "26, 14, 6.4, 4.3"}}, "routes_in_r²SCAN+rVV10": {"barrier for hopping, in the easiest direction": "Routes of this height span the whole plane. On the corrected potential one of them has 2 moves, of 3.4 and 2.4 Å, and advances by (5.7, 0.0) Å.", "barrier for exchange with a surface atom": "On the corrected potential the Pt atom that is pushed out ends 3.5 Å from where the adatom was."}, "sites_and_saddles_in_r²SCAN+rVV10": {"lowest site": {"place": "a long bridge (the lattice's own site)", "nearest_neighbours_A": "1 Ta at 2.38, 2 Ta at 2.58", "height_over_the_clean_slab's_outermost_atom_A": 1.36, "most_displaced_atom_of_the_slab": "Ta, by 0.41 Å", "adatom's_Bader_charge_e": -0.79, "adatom's_Hirshfeld_moment_muB": 0.3, "cell's_moment_muB": 0.47, "change_in_the_work_function_eV": -0.15, "atoms_around_the_adatom_A": "Ru 0.00 0.00 0.00; Ta 1.11 1.57 -1.39; Ta 1.77 -1.32 -1.33; Ta -1.84 1.23 -1.33; Pt -1.24 -1.74 -1.48; Ta -0.07 -0.10 -3.54"}, "saddle of the hop": {"energy_over_the_lowest_site_eV": 1.121, "place": "a short bridge", "nearest_neighbours_A": "1 Ta at 2.29", "height_over_the_clean_slab's_outermost_atom_A": 1.66, "most_displaced_atom_of_the_slab": "Ta, by 0.28 Å", "adatom's_Bader_charge_e": -0.61, "adatom's_Hirshfeld_moment_muB": 0.0, "change_in_the_work_function_eV": -0.2, "adatom's_rough_share_of_the_motion_along_the_path": 0.88, "atoms_around_the_adatom_A": "Ru 0.00 0.00 0.00; Ta 0.64 -1.47 -1.64; Pt -0.66 1.59 -1.84; Ta 2.13 1.31 -1.56; Ta -2.22 -1.14 -1.58; Ta 3.46 -1.27 -1.67; Ta -3.43 1.44 -1.63; Ta -1.42 0.07 -3.93; Ta 1.46 0.06 -3.93"}, "saddle of the exchange": {"energy_over_the_lowest_site_eV": 0.872, "nearest_neighbours_A": "1 Ta at 2.45, 1 Pt at 2.47, 2 Ta at 2.51, 1 Ta at 2.56", "height_over_the_clean_slab's_outermost_atom_A": 0.36, "most_displaced_atom_of_the_slab": "Pt, by 1.36 Å, with its neighbours 1 Ru at 2.47, 2 Ta at 2.57, 1 Ta at 2.58, 1 Ta at 2.69 Å", "adatom's_Bader_charge_e": -1.09, "adatom's_Hirshfeld_moment_muB": 0.0, "change_in_the_work_function_eV": 0.16, "adatom's_rough_share_of_the_motion_along_the_path": 0.31, "atoms_around_the_adatom_A": "Ru 0.00 0.00 0.00; Ta -1.41 -1.99 -0.26; Pt 1.42 2.01 0.12; Ta 1.55 -1.94 -0.32; Ta -2.35 0.82 -0.32; Ta -0.29 -0.41 -2.52; Ta 2.62 -0.31 -2.51; Ta -1.16 2.37 -2.51; Ta 1.73 2.44 -2.52; Ta 3.83 1.22 -0.30; Ta -0.12 4.02 -0.30; Ta 0.66 -3.05 -2.63; Ta -3.10 -0.39 -2.62"}, "end of the exchange": {"nearest_neighbours_A": "1 Ta at 2.55, 1 Pt at 2.65, 2 Ta at 2.71, 1 Ta at 2.74, 2 Ta at 2.86", "height_over_the_clean_slab's_outermost_atom_A": -0.17, "most_displaced_atom_of_the_slab": "Pt, by 2.51 Å, with its neighbours 1 Ta at 2.51, 1 Ru at 2.65, 1 Ta at 2.71, 1 Ta at 2.72 Å", "place": "in the place of the atom that it pushed out", "adatom's_Bader_charge_e": -1.19, "adatom's_Hirshfeld_moment_muB": 0.0, "change_in_the_work_function_eV": 0.0, "atoms_around_the_adatom_A": "Ru 0.00 0.00 0.00; Ta -0.83 -1.18 -2.11; Pt 1.10 1.56 1.84; Ta -2.70 0.16 0.16; Ta 1.05 -2.50 0.16; Ta 1.06 1.50 -2.03; Ta -0.71 2.77 0.21; Ta 2.84 0.26 0.21; Ta -1.80 -2.55 0.12; Ta -1.81 1.53 -2.08; Ta 2.05 -1.20 -2.08; Ta 2.18 3.08 0.16"}, "other site 1": {"energy_over_the_lowest_site_eV": 0.204, "place": "0.3 Å from a threefold site", "nearest_neighbours_A": "2 Ta at 2.41, 1 Ta at 2.52", "height_over_the_clean_slab's_outermost_atom_A": 1.69, "most_displaced_atom_of_the_slab": "Ta, by 0.14 Å", "adatom's_Bader_charge_e": -0.84, "adatom's_Hirshfeld_moment_muB": 0.0, "change_in_the_work_function_eV": -0.15, "atoms_around_the_adatom_A": "Ru 0.00 0.00 0.00; Ta 0.57 1.62 -1.70; Ta -1.34 -1.07 -1.70; Ta 1.57 -1.11 -1.64; Pt -2.33 1.65 -1.83; Ta -0.39 0.27 -4.01"}}, "clean_surface": {"work_function_eV": {"r²SCAN+rVV10": 4.59, "PBEsol": 4.54, "RPBE": 4.29}, "top_layer's_d_band_centre_from_the_Fermi_level_eV": {"r²SCAN+rVV10": {"Pt": -3.11, "Ta": 1.01}}}, "free_atom": {"moment_muB": {"r²SCAN+rVV10": 4.0, "PBEsol": 4.0, "RPBE": 4.0}}, "run_times": ["r²SCAN+rVV10 relaxation of a bulk metal in the DFT code (1 atoms): 12 s on 8 vCPUs (AMD EPYC).", "r²SCAN+rVV10 relaxation of a clean slab (64 atoms): 1,449 s on 16 vCPUs (AMD EPYC).", "search for sites and paths on the learned potential PET-MAD-S v1.6.0 (65 atoms): 258 s on 8 vCPUs (Intel Xeon).", "r²SCAN+rVV10 single points that steer the search in the DFT code, 3 runs (65 atoms): 30 to 45 s each on one H100.", "r²SCAN+rVV10 single points that steer the search in the DFT code, 2 runs (65 atoms): 1,044 to 1,553 s each on 16 vCPUs (AMD EPYC, AMD EPYC 9755).", "search for sites and paths on the learned potential PET-OMAD-S v1.0.0, corrected to the DFT points so far, 4 runs (65 atoms): 313 to 408 s each on 8 vCPUs (AMD EPYC).", "r²SCAN+rVV10 points that settle a minimum, and its search for lower states, in the DFT code, 3 runs (65 atoms): 68 to 87 s each on one H100.", "r²SCAN+rVV10 points that settle a saddle, and its search for lower states, in the DFT code, 2 runs (65 atoms): 106 to 157 s each on one H100.", "r²SCAN+rVV10 single point of a clean slab, with the search for lower states, in the DFT code (64 atoms): 2,627 s on 16 vCPUs (Intel Xeon).", "r²SCAN+rVV10 states of a free atom in the DFT code (1 atoms): 60 s on 8 vCPUs (AMD EPYC).", "r²SCAN+rVV10 single points for the adatom's vibrations in the DFT code, 2 runs (65 atoms): 34 to 100 s each on one H100.", "PBEsol relaxation of a bulk metal in the DFT code (1 atoms): 8 s on 8 vCPUs (AMD EPYC).", "PBEsol relaxation of a clean slab, 2 runs (64 atoms): 42 to 543 s each on 16 vCPUs (AMD EPYC).", "PBEsol single point of a clean slab, with the search for lower states, in the DFT code (64 atoms): 622 s on 16 vCPUs (AMD EPYC).", "PBEsol states of a free atom in the DFT code (1 atoms): 14 s on 8 vCPUs (AMD EPYC).", "PBEsol points that settle a minimum, and its search for lower states, in the DFT code, 2 runs (65 atoms): 63 to 70 s each on one H100.", "PBEsol points that settle a saddle, and its search for lower states, in the DFT code, 2 runs (65 atoms): 43 to 47 s each on one H100.", "RPBE relaxation of a bulk metal in the DFT code (1 atoms): 9 s on 8 vCPUs (AMD EPYC).", "RPBE relaxation of a clean slab, 2 runs (64 atoms): 65 to 631 s each on 16 vCPUs (AMD EPYC, Intel Xeon).", "RPBE single point of a clean slab, with the search for lower states, in the DFT code (64 atoms): 832 s on 16 vCPUs (AMD EPYC).", "RPBE states of a free atom in the DFT code (1 atoms): 16 s on 8 vCPUs (AMD EPYC).", "RPBE points that settle a minimum, and its search for lower states, in the DFT code, 2 runs (65 atoms): 43 to 46 s each on one H100.", "RPBE points that settle a saddle, and its search for lower states, in the DFT code, 2 runs (65 atoms): 52 to 65 s each on one H100."]}